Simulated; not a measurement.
{"formula": "Mg4RhIrGe2", "space_group": "P-6m2", "property": "Mössbauer parameters", "of": {"nucleus": "193Ir"}, "method": {"name": "r²SCAN", "program": "dft", "known_error": "These runs use's own PAW data, which differ from the ground state's."}, "notes": ["Spin–orbit coupling is left out, which can move the gradients at and beside Ir. In our tests it moved some heavy elements' by next to nothing, and Bi's in Bi₂Se₃ by over half.", "The line was fitted to shifts from −2.26 to +0.26 mm/s, so one outside that range may be further off."], "values": {"sites": {"Ir": {"isomer_shift_mm_per_s": 0.35, "quadrupole_splitting_mm_per_s": -0.67, "Vzz_1e21_V_per_m2": -4.33, "asymmetry": 0, "Vzz_axis": "along c"}}}, "structure": {"cell": {"a": 4.271, "c": 8.757}, "sites": [["Mg", "2g", 0, 0, 0.3335], ["Mg", "2h", "1/3", "2/3", 0.1679], ["Rh", "1a", 0, 0, 0], ["Ir", "1d", "1/3", "2/3", 0.5], ["Ge", "1e", "2/3", "1/3", 0], ["Ge", "1f", "2/3", "1/3", 0.5]], "relaxed_in": "r²SCAN", "starting_structure": "a calculated one from the Open Quantum Materials Database"}, "ground_state": {"method": "r²SCAN", "program": "dft", "energy_above_hull_meV_per_atom": 1, "magnetic_order": "none"}, "notes_on_the_results": {"notes": ["The parameters are for atoms at rest. Velocities are for the γ ray of 73 keV. The splitting has the sign of eQVzz, for the ground level's tabulated quadrupole moment Q of +751 mb (Stone, IAEA, INDC(NDS)-0833, 2021).", "At Ir, a coarser mesh of k-points changes the quadrupole splitting by 0.08 mm/s.", "By Löwdin's projections in the DFT code, Ir's d orbitals hold 8.45 electrons, and dxy + dx²−y² − (dxz + dyz)/2 − dz² is −0.12, with z along the axis of Vzz. These counts move charge from anions to cations, so they compare only between sites with like neighbours, and to about 0.03 electron. A positive imbalance makes Vzz more positive, but uneven p orbitals, which aren't counted, often outweigh it.", "The isomer shift is against Ir metal, from the density at the nucleus by a straight line that is fitted to the measured shifts of 7 sites. So few sites make the known error itself unsure, and five of them are complex ions, which we calculated in salts of our own choice."]}, "run_times": {"this_property": ["r²SCAN single point with electric field gradients (8 atoms, 3,610 k-points): 1.8 min on 4 vCPUs (Intel Xeon).", "r²SCAN single point with electric field gradients on a coarser k-mesh as a check (8 atoms, 1,800 k-points): 44 s on 4 vCPUs (Intel Xeon).", "r²SCAN single point (8 atoms, 864 k-points): 27 s on 4 vCPUs (AMD EPYC).", "Together these used 12 vCPU-minutes."]}}